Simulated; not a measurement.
{"formula": "Ba8RhP3Br4", "space_group": "R-3m", "property": "effective masses", "method": {"name": "r²SCAN+rVV10 without spin–orbit coupling or phonons, as the bare bands' conductivity masses, averaged over each edge's carriers at 300 K", "program": "The DFT code and BoltzTraP2 26.3.1"}, "notes": ["A carrier's mass is the harmonic mean over directions.", "The distance to the next band is the least at one k-point, among the states within 0.1 eV of the edge.", "The calculated cell is nearly 4 copies of a smaller one. That folds the bands, so the next band can be the same one, brought from another wavevector.", "The remaining notes are on the crystal's structure and ground state.", "In our tests on compounds of Rh, Ir, Pd, Pt or Au with oxygen or a halogen, the gap in r²SCAN+rVV10 was typically 30 to 50% narrower than HSE06's, which may itself be too wide."], "caution": "Some of these results are doubtful; see the notes after them.", "structure": {"cell": {"a": 9.244, "c": 23.436}, "sites": [["Ba", "6c", 0, 0, 0.261], ["Ba", "18h", 0.1637, 0.8363, 0.0703], ["Rh", "3a", 0, 0, 0], ["P", "9e", 0.5, 0, 0], ["Br", "3b", 0, 0, 0.5], ["Br", "9d", 0.5, 0, 0.5]], "relaxed_in": "r²SCAN+rVV10", "starting_structure": "a calculated one from the Alexandria database"}, "values": {"electron_mass_mₑ": 1.0, "electron_masses_by_direction_mₑ": {"in the ab plane": 1.1, "along c": 0.84}, "electron_density_of_states_mass_mₑ": 1.7, "effective_density_of_conduction_states_at_300_K_per_cm3": 5.4e+19, "distance_to_the_next_conduction_band_eV": 0.0, "hole_mass_mₑ": 3.8, "hole_masses_by_direction_mₑ": {"in the ab plane": 3.4, "along c": 5.1}, "hole_density_of_states_mass_mₑ": 5.2, "effective_density_of_valence_states_at_300_K_per_cm3": 3e+20, "distance_to_the_next_valence_band_eV": 0.03}, "ground_state": {"method": "r²SCAN+rVV10", "program": "dft", "energy_above_hull_meV_per_atom": 0, "magnetic_order": "none"}, "notes_on_the_results": {"notes": ["Two bands meet at the conduction bottom, to within 5 meV."], "on_the_method": {"known_error": "We have no test on bands as narrow as its holes', whose masses depend strongly on the functional, and whose real carriers often hop as small polarons."}}, "run_times": {"this_property": ["r²SCAN+rVV10 single point with band energies, 6 runs (16 atoms, 16 k-points): from 7 s (bands at 16 k-points) to 44 s (bands at 320 k-points) on 16 vCPUs (AMD EPYC), summing to 2.4 min.", "BoltzTraP2, band interpolation and Boltzmann transport (16 atoms, 13 bands, 364 irreducible k-points): 10 s on 4 vCPUs (AMD EPYC).", "Together these used 39 vCPU-minutes."]}}